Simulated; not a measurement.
{"formula": "BAs", "space_group": "F-43m", "property": "a dopant's or impurity's charge states, levels and formation energy", "of": {"defect": "Ba on B's site"}, "series": ["Guests on B's site in BAs (F-43m)", "Ba on B's site in different crystals"], "results": {"r²SCAN": {"method": {"name": "r²SCAN supercell at one k-point, searched from several starting structures in PBEsol, corrected for its size, and set against HSE06's band edges, with the energies of the states that are stable or nearly so from a larger supercell of 128 atoms at four k-points", "program": "VASP 6.6.1 for the supercells and the alignment of the band edges, and our DFT code for the host's permittivities, gap in HSE06 and competing phases, with our own scripts for the search, the relaxations and the size correction", "known_error": "As it's run here, 23 levels of single acceptors were 0.20 eV from measured ones on average, or 48% of their mean depth, and mostly too deep. It gave no value for 1 more, which may be the harder ones. The tests of the method as it's run here weren't blind: the calculation, and our rules for which values count, were refined after results on those cases had been seen, though nothing was fitted to them. With earlier builds and no larger supercell, a blind test missed our pass mark on 15 acceptors, whose depths were 0.20 eV from measured ones on average (75% of the mean depth), and mostly too large. Formation energies were checked only for 8 interstitial 3d metals in Si, and were 0.43 eV (16%) from measured ones on average, and mostly too low.", "formation_energies": "They are VASP's, all lowered by 0.08 eV, which is our DFT code's difference from it on single points at a charge of 0, each with its own elements. That is because VASP's PAW files here are lighter."}, "values": {"host_band_gap_in_HSE06_eV": 1.83, "stable_charges": [1, 0, -1], "transition_levels": [{"charges": "+1/0", "above_valence_band_eV": 0.43, "below_conduction_band_eV": 1.39}, {"charges": "0/-1", "above_valence_band_eV": 1.04, "below_conduction_band_eV": 0.79}], "formation_energy_with_fermi_level_at_valence_band_top_eV": {"+1": 9.8, "0": 10.23, "-1": 11.27}, "formation_energy_with_fermi_level_in_mid_gap_eV": 10.23, "growth_for_these_energies": {"favours_the_defect": "most", "chemical_potentials_from_elements_at_0_K_eV": {"Ba": -3.2, "B": -0.24}, "in_equilibrium_with": ["the phases into which the crystal would decompose, in its place", "elemental As", "solid B₆As from the Materials Project", "solid Ba₃As₁₄ from the Materials Project"]}, "unpaired_electrons": {"+1": 0, "0": 1, "-1": 0}, "capture_of_a_carrier": {"check_of_the_relaxation_energy": {"method": "r²SCAN in VASP, on its own structures, corrected for each cell's size", "in_the_first_supercell_at_one_k_point_eV": 0.15, "in_128_atoms_with_four_k_points_eV": 0.1}, "charge_before": -1, "captures": "hole", "zero_phonon_line_eV": 1.04, "relaxation_energy_eV": 0.15, "mean_phonon_energy_meV": 37, "huang_rhys_factor": 4.1, "classical_barrier_to_nonradiative_capture_eV": 1.28, "emission_peak_if_radiative_eV": 0.88, "emission_width_at_300_K_eV": 0.23}}, "bader_charges": {"method": "Bader's partition of r²SCAN's density in our DFT code, on VASP's structures and spins, in units of e. They are usually much smaller than formal charges.", "by_the_cell's_charge": {"+1": {"guest": 1.07, "atom_that_it_replaces": 0.21, "nearest_neighbours": [{"element": "B", "count": 4, "mean_charge": 0.12, "in_the_perfect_crystal": 0.21}, {"element": "As", "count": 4, "mean_charge": -0.4, "in_the_perfect_crystal": -0.21}]}, "0": {"guest": 1.06, "atom_that_it_replaces": 0.21, "nearest_neighbours": [{"element": "B", "count": 4, "mean_charge": 0.1, "in_the_perfect_crystal": 0.21}, {"element": "As", "count": 6, "mean_charge": -0.34, "in_the_perfect_crystal": -0.21}]}, "−1": {"guest": 1.05, "atom_that_it_replaces": 0.21, "nearest_neighbours": [{"element": "B", "count": 4, "mean_charge": 0.07, "in_the_perfect_crystal": 0.21}, {"element": "As", "count": 6, "mean_charge": -0.36, "in_the_perfect_crystal": -0.21}]}}}, "second_code": {"method": "Our DFT code repeated the stable states in r²SCAN as single points on VASP's structures and spins, with its own PAW files and its own energies of the elements. It then searched each for a lower electronic state, with the spin free and the atoms held. The structures, the band edges, any change in a larger supercell and any hydrogen-like estimate are taken from the first calculation, so those aren't checked.", "levels_above_valence_band": {"(+1/0)": {"VASP_eV": 0.43, "dft_eV": 0.44, "difference_as_percent_of_the_gap": 0.5}, "(0/−1)": {"VASP_eV": 1.04, "dft_eV": 1.04, "difference_as_percent_of_the_gap": 0.0}}, "formation_energy_from_the_elements_in_mid_gap": {"VASP_eV": 7.35, "dft_eV": 7.27, "difference_as_percent": -1.1}, "search_by_charge": {"+1": "It found no state more than 0.05 eV lower.", "0": "It found no state more than 0.05 eV lower.", "−1": "It found no state more than 0.05 eV lower."}}, "g0w0": {"method": "Our DFT code ran G₀W₀ from r²SCAN, without spin–orbit coupling, on the host's own cell, with a k-mesh of 5×5×5, and on the defect's closed shells, with the supercell's 54 sites and one k-point. A closed shell's quasiparticle gives the level with the atoms held, and our own code corrects that for the cell's size, taking its charge as a point. VASP's energy of the relaxation that follows is added where an electron leaves, and subtracted where one arrives. A level that takes several electrons at once is the mean of its steps. These levels weren't converged in the cell's size or checked against measurements, and a d or f level can depend strongly on the functional from which G₀W₀ starts.", "host's_gap_eV": 2.01, "levels": {"(+1/0)": {"r²SCAN's_level_as_percent_of_HSE06's_gap": 24, "G₀W₀'s_level_above_its_valence_band_eV": 0.54, "as_percent_of_its_gap": 27, "steps": [{"from_charge": 1, "to_charge": 0, "G₀W₀'s_level_with_the_atoms_held_eV": 1.02, "r²SCAN's_relaxation_energy_eV": 0.18, "change_in_a_larger_supercell_eV": -0.32}]}, "(0/−1)": {"r²SCAN's_level_as_percent_of_HSE06's_gap": 57, "G₀W₀'s_level_above_its_valence_band_eV": 1.15, "as_percent_of_its_gap": 57, "steps": [{"from_charge": -1, "to_charge": 0, "G₀W₀'s_level_with_the_atoms_held_eV": 1.27, "r²SCAN's_relaxation_energy_eV": 0.15, "change_in_a_larger_supercell_eV": -0.27}]}}}}, "HSE06": {"method": {"name": "HSE06 supercell at one k-point, with the atoms relaxed from where r²SCAN left them after a search in PBEsol, and corrected for its size, with r²SCAN's changes of energy in a larger supercell of 128 atoms at four k-points", "program": "Our DFT code, after the semilocal runs in VASP 6.6.1, with our own scripts for the search, the relaxations and the size correction", "known_error": "As it's run here, 22 levels of single acceptors were 0.12 eV from measured ones on average, or 29% of their mean depth. It gave no value for 2 more, which may be the harder ones. The tests of the method as it's run here weren't blind: the calculation, and our rules for which values count, were refined after results on those cases had been seen, though nothing was fitted to them."}, "values": {"host_band_gap_eV": 1.83, "stable_charges": [1, 0, -1], "transition_levels": [{"charges": "+1/0", "above_valence_band_eV": 0.42, "below_conduction_band_eV": 1.41}, {"charges": "0/-1", "above_valence_band_eV": 0.98, "below_conduction_band_eV": 0.85}]}, "second_code": {"method": "For a random sample, VASP repeated this study in HSE06 with its own PAW files, from the same structures of r²SCAN's, which it relaxed. It shares the host's gap, the step from the supercell's k-point to the valence-band top, the permittivity and r²SCAN's changes in a larger supercell. It tried only the spins that r²SCAN had, and made no search for a lower state.", "levels_above_valence_band": {"(+1/0)": {"dft_eV": 0.42, "VASP_eV": 0.43, "difference_as_percent_of_the_gap": 0.8}, "(0/−1)": {"dft_eV": 0.98, "VASP_eV": 1.0, "difference_as_percent_of_the_gap": 1.1}}, "formation_energy_from_the_elements_in_mid_gap": {"dft_eV": 7.31, "VASP_eV": 7.29, "difference_as_percent": -0.3}}}, "DD-RSH-CAM": {"method": {"name": "DD-RSH-CAM supercell at one k-point, with the atoms relaxed from where r²SCAN left them after a search in PBEsol, and corrected for its size, with r²SCAN's changes of energy in a larger supercell of 128 atoms at four k-points", "program": "Our DFT code, after the semilocal runs in VASP 6.6.1, with our own scripts for the search, the relaxations and the size correction", "known_error": "As it's run here, 20 levels of single acceptors were 0.53 eV from measured ones on average, or 122% of their mean depth, and mostly too deep. We count that as a miss. It gave no value for 4 more, which may be the harder ones. The tests of the method as it's run here weren't blind: the calculation, and our rules for which values count, were refined after results on those cases had been seen, though nothing was fitted to them."}, "values": {"host_band_gap_eV": 1.79, "stable_charges": [1, 0, -1], "transition_levels": [{"charges": "+1/0", "above_valence_band_eV": 0.4, "below_conduction_band_eV": 1.39}, {"charges": "0/-1", "above_valence_band_eV": 0.95, "below_conduction_band_eV": 0.84}]}, "second_code": {"method": "For a random sample, VASP repeated this study in DD-RSH-CAM with its own PAW files, from the same structures of r²SCAN's, which it relaxed. It shares the host's gap, the step from the supercell's k-point to the valence-band top, the permittivity and r²SCAN's changes in a larger supercell. It tried only the spins that r²SCAN had, and made no search for a lower state.", "levels_above_valence_band": {"(+1/0)": {"dft_eV": 0.4, "VASP_eV": 0.44, "difference_as_percent_of_the_gap": 2.1}, "(0/−1)": {"dft_eV": 0.95, "VASP_eV": 1.0, "difference_as_percent_of_the_gap": 2.8}}}}}, "formation_energy_from_the_elements_in_mid_gap": {"about": "The guest comes from its element at 0 K, and any atom that it replaces returns to its own, so no compound limits their chemical potentials. The Fermi level is in the middle of HSE06's gap, and each method has its own lowest charge there. The elements have r²SCAN's structures and magnetic orders in each method, but for weak moments and moves worth under 0.05 eV, and any change that r²SCAN found in a larger supercell is added in each. Unless it's noted otherwise, the r²SCAN and rev-vdW-DF2 values are VASP's, shifted by our DFT code's difference from it on single points in r²SCAN. The HSE06 value comes from the same code and supercells as its levels, with no dispersion forces. The rev-vdW-DF2 value comes from single points in VASP on r²SCAN's structures and spins, at each charge within 0.5 eV of the lowest in r²SCAN. HSE06's and rev-vdW-DF2's formation energies haven't been checked against measurements.", "r²SCAN": {"program": "VASP, shifted towards our DFT code", "charge": 0, "energy_eV": 7.27}, "HSE06": {"program": "our DFT code", "charge": 0, "energy_eV": 7.31, "by_charge_with_fermi_level_at_valence_band_top_eV": {"+1": 6.89, "0": 7.31, "−1": 8.29}}, "rev-vdW-DF2": {"program": "VASP, shifted towards our DFT code", "charge": 0, "energy_eV": 6.83}, "agreement": {"on_the_sign": "they agree", "spread_eV": 0.48, "spread_as_percent_of_the_mean_size": 7}}, "explaining_quantities": {"about": "These are for the first supercell, and the charges that came out stable, except those whose energy is only an estimate. Each functional relaxes from the last one's structure, and stops once it's predicted to gain under 8 meV more (16 in r²SCAN, after its first step), so distances may be a few hundredths of an Å off its own minimum, or still the last one's. One k-point can split bonds that should be equal, by as much as 6% for a soft centre in a narrow gap, and so a splitting of that size doesn't show a real distortion. A guest's move off its site may be false too. Orbitals are Kohn–Sham ones at the supercell's one k-point, which misses the band edges, and count from that functional's own valence-band top with no correction for the cell's charge, so they aren't transition levels. The nearest atoms needn't all be bonded.", "host_band_edges_on_r²SCAN's_structure_with_the_mean_potentials_aligned": {"r²SCAN": {"valence_band_top_eV": 0.0, "conduction_band_bottom_eV": 1.37}, "HSE06": {"valence_band_top_eV": -0.3, "conduction_band_bottom_eV": 1.52}}, "host_static_permittivity_in_r²SCAN_principal_values": [9.4, 9.4, 9.4], "r²SCAN": {"moments_and_shares": "within VASP's atomic spheres", "nearest_atoms_of_the_replaced_atom_Å": {"As": [2.07, 2.07, 2.08, 2.08]}, "by_charge": {"+1": {"nearest_atoms_Å": {"As": [2.57, 2.57, 2.78, 2.8, 3.14, 3.16], "B": [2.91, 2.92, 2.94, 2.94]}, "guest_off_its_site_Å": 0.9, "largest_move_of_a_host_atom_Å": 0.87, "the_cell's_moment_μB": 0, "highest_filled_orbital": {"eV": -0.26, "percent_on_the_guest": 9}, "lowest_empty_orbital": {"eV": 0.79, "percent_on_the_guest": 4}}, "0": {"nearest_atoms_Å": {"As": [2.61, 2.63, 2.81, 2.81, 3.16, 3.16], "B": [2.91, 2.91, 2.91, 2.93]}, "guest_off_its_site_Å": 0.92, "largest_move_of_a_host_atom_Å": 0.94, "the_cell's_moment_μB": 1, "moment_on_the_guest_μB": 0.02, "highest_filled_orbital": {"eV": 0.47, "percent_on_the_guest": 4}, "lowest_empty_orbital": {"eV": 1.0, "percent_on_the_guest": 4}}, "-1": {"nearest_atoms_Å": {"As": [2.67, 2.68, 2.81, 2.81, 3.19, 3.2], "B": [2.91, 2.91, 2.92, 2.93]}, "guest_off_its_site_Å": 0.91, "largest_move_of_a_host_atom_Å": 1.0, "the_cell's_moment_μB": 0, "highest_filled_orbital": {"eV": 0.69, "percent_on_the_guest": 4}, "lowest_empty_orbital": {"eV": 1.96, "percent_on_the_guest": 0}}}}, "HSE06": {"moments_and_shares": "Hirshfeld's and Voronoi's, in our DFT code", "nearest_atoms_of_the_replaced_atom_Å": {"As": [2.07, 2.07, 2.08, 2.08]}, "by_charge": {"+1": {"nearest_atoms_Å": {"As": [2.57, 2.57, 2.82, 2.82, 3.1, 3.11], "B": [2.89, 2.9, 2.91, 2.91]}, "guest_off_its_site_Å": 0.94, "largest_move_of_a_host_atom_Å": 0.88, "the_cell's_moment_μB": 0, "highest_filled_orbital": {"eV": -0.23, "percent_on_the_guest": 9}, "lowest_empty_orbital": {"eV": 1.27, "percent_on_the_guest": 5}}, "0": {"nearest_atoms_Å": {"As": [2.62, 2.62, 2.82, 2.82, 3.14, 3.14], "B": [2.9, 2.9, 2.91, 2.91]}, "guest_off_its_site_Å": 0.93, "largest_move_of_a_host_atom_Å": 0.94, "the_cell's_moment_μB": 1, "moment_on_the_guest_μB": 0.04, "highest_filled_orbital": {"eV": 0.55, "percent_on_the_guest": 4}, "lowest_empty_orbital": {"eV": 1.44, "percent_on_the_guest": 5}}, "-1": {"nearest_atoms_Å": {"As": [2.68, 2.69, 2.8, 2.81, 3.17, 3.18], "B": [2.9, 2.9, 2.91, 2.92]}, "guest_off_its_site_Å": 0.92, "largest_move_of_a_host_atom_Å": 1.02, "the_cell's_moment_μB": 0, "highest_filled_orbital": {"eV": 0.72, "percent_on_the_guest": 4}, "lowest_empty_orbital": {"eV": 2.46, "percent_on_the_guest": 0}}}}, "DD-RSH-CAM": {"moments_and_shares": "Hirshfeld's and Voronoi's, in our DFT code", "nearest_atoms_of_the_replaced_atom_Å": {"As": [2.07, 2.07, 2.08, 2.08]}, "by_charge": {"+1": {"nearest_atoms_Å": {"As": [2.57, 2.58, 2.82, 2.82, 3.1, 3.11], "B": [2.89, 2.9, 2.9, 2.91]}, "guest_off_its_site_Å": 0.94, "largest_move_of_a_host_atom_Å": 0.89, "the_cell's_moment_μB": 0, "highest_filled_orbital": {"eV": -0.24, "percent_on_the_guest": 9}, "lowest_empty_orbital": {"eV": 1.28, "percent_on_the_guest": 5}}, "0": {"nearest_atoms_Å": {"As": [2.62, 2.63, 2.82, 2.82, 3.14, 3.14], "B": [2.9, 2.9, 2.9, 2.91]}, "guest_off_its_site_Å": 0.94, "largest_move_of_a_host_atom_Å": 0.95, "the_cell's_moment_μB": 1, "moment_on_the_guest_μB": 0.04, "highest_filled_orbital": {"eV": 0.5, "percent_on_the_guest": 4}, "lowest_empty_orbital": {"eV": 1.45, "percent_on_the_guest": 5}}, "-1": {"nearest_atoms_Å": {"As": [2.68, 2.69, 2.8, 2.81, 3.16, 3.17], "B": [2.9, 2.9, 2.9, 2.91]}, "guest_off_its_site_Å": 0.93, "largest_move_of_a_host_atom_Å": 1.02, "the_cell's_moment_μB": 0, "highest_filled_orbital": {"eV": 0.66, "percent_on_the_guest": 4}, "lowest_empty_orbital": {"eV": 2.42, "percent_on_the_guest": 0}}}}}, "structure": {"host": {"relaxed_in": "r²SCAN", "relaxed_by": "our DFT code", "cell": {"a": 4.784}, "sites": [["B", "4a", 0, 0, 0], ["As", "4c", 0.25, 0.25, 0.25]], "starting_structure": "a measured one from the Crystallography Open Database"}, "defect_in_r²SCAN": {"supercell_vectors_Å": [[-7.177, 0.0, 7.177], [0.0, 7.177, 7.177], [-7.177, 7.177, 0.0]], "the_16_nearest_atoms_from_the_guest_by_charge_Å": {"+1": [["As", -1.74, -1.78, 0.64], ["As", 1.78, 1.74, 0.63], ["As", -1.2, 1.2, -2.21], ["As", 1.24, -1.23, -2.19], ["B", -2.46, -0.05, 1.55], ["B", 0.06, 2.48, 1.55], ["B", -0.01, -2.5, 1.54], ["B", 2.5, 0.02, 1.54], ["As", -1.16, 1.16, 2.67], ["As", 1.2, -1.19, 2.67], ["B", -2.35, 2.35, -0.94], ["B", 2.4, -2.39, -0.94], ["B", -2.41, -2.44, -1.06], ["B", 2.45, 2.41, -1.06], ["As", -3.56, 1.16, 0.27], ["As", -1.16, 3.57, 0.27]], "0": [["As", 1.78, 1.78, 0.71], ["As", -1.79, -1.8, 0.71], ["As", -1.22, 1.2, -2.23], ["As", 1.22, -1.22, -2.22], ["B", 2.47, 0.0, 1.54], ["B", 0.01, 2.47, 1.55], ["B", -2.47, -0.02, 1.55], ["B", -0.01, -2.48, 1.55], ["As", -1.19, 1.18, 2.68], ["As", 1.19, -1.2, 2.67], ["B", -2.37, 2.36, -0.96], ["B", 2.37, -2.38, -0.96], ["B", 2.41, 2.4, -1.05], ["B", -2.41, -2.42, -1.05], ["As", -1.18, 3.57, 0.26], ["As", -3.58, 1.17, 0.26]], "-1": [["As", 1.81, 1.79, 0.8], ["As", -1.79, -1.82, 0.8], ["As", -1.21, 1.2, -2.23], ["As", 1.23, -1.22, -2.21], ["B", -2.45, -0.01, 1.57], ["B", 0.0, 2.45, 1.57], ["B", 2.46, -0.02, 1.56], ["B", 0.02, -2.48, 1.57], ["As", -1.19, 1.19, 2.71], ["As", 1.21, -1.21, 2.7], ["B", -2.36, 2.36, -0.95], ["B", 2.38, -2.39, -0.95], ["B", 2.4, 2.38, -1.02], ["B", -2.38, -2.41, -1.02], ["As", -1.18, 3.56, 0.27], ["As", -3.56, 1.17, 0.27]]}}}, "notes": {"on all the methods": ["Charges from +3 to −1 were calculated, in a supercell of 54 atoms whose images lie 10.1 Å apart. There, at one mean-value k-point, away from Γ, VASP relaxed 58 defect structures with PBEsol, and then, with r²SCAN, the best at each charge that the defect held. A relaxation stops, often at its first step in the second functional, once it is predicted to gain under 4 meV more in the first or 8 meV in the second (16 after its first step), and that gain is counted. One that runs out of steps may have up to 50 meV left. The size correction (after Kumagai and Oba) uses a static permittivity of 9.4. Of the structures in PBEsol, 36 began from random distortions, at charges of +1, 0 and −1. Where PBEsol left other forms near the best there, the lowest few were relaxed in r²SCAN too. Last, three in PBEsol began from the best structure of a nearby charge. That stage found no clearly lower state that is counted.", "This Ba has no valence electron left to give once the defect's charge is −1, so at +1 the further holes are on the host's atoms.", "At a charge of +1 the larger supercell changed the energy by far more than is usual, so the two cells may have relaxed to different structures, and the energies and levels there are less sure.", "Only the nearest neighbours are listed, so longer bonds may be left out.", "Every value leaves out spin–orbit coupling, which in r²SCAN narrows the host's gap by 0.07 eV (5%).", "The host was relaxed with its symmetry kept. On a coarser k-mesh that both codes took, VASP's gap with the supercell's PAW files differs from our DFT code's in HSE06 by +0.004 eV (+0.2%), and in DD-RSH-CAM by +0.047 eV (+2.6%). The conduction-band bottom is set by our DFT code's gap, so depths below it from VASP's cells would change by as much against VASP's own.", "DD-RSH-CAM's share of exact exchange comes from the electronic permittivity in r²SCAN, and wasn't made self-consistent. Fitted to the screening in the random-phase approximation on r²SCAN's bands, its inverse range is 1.37 Å⁻¹.", "The search can still miss a lower structure. In 91 settled defects of a random sample, twelve further random starting structures at each charge that they held lowered the least energy at some Fermi level by over 0.1 eV in 11, in r²SCAN's first supercell. The median of those falls was 0.4 eV (17% of the gap), and the largest 1.9 eV. Counting unstable charges too, 27 of 424 states fell by over 0.1 eV. This record's values include no such further random structures.", "To scale any error here, 0.1 eV is 5.5% of this crystal's gap in HSE06. The tests and other runs of ours that the methods' notes cite mostly used earlier builds of the programs."], "on r²SCAN": ["Aligned by the mean electrostatic potential, HSE06's valence-band top lies 0.30 eV below r²SCAN's, and its conduction-band bottom 0.15 eV above r²SCAN's, whose gap is 1.37 eV with the supercell's settings. Unless it is said below, a deep level stays put while those edges move, so its depth changes by that edge's shift.", "With r²SCAN, VASP also relaxed the states that are stable or nearly so in a larger supercell, of 128 atoms whose images lie 13.5 Å apart, and corrected them likewise. That changed their energies by +0.66 eV at +1, +0.35 eV at 0 and +0.08 eV at −1. In that cell they and the perfect crystal were last relaxed with four k-points in place of one, which by itself changed their energies by up to 0.19 eV. The results include those changes, while the structures and the relaxation that follows a capture are the first cell's. Any other charge takes the change of the nearest one that was repeated. Counting from the valence-band top, the first cell alone gave (+1/0) at 0.75 eV; (0/−1) at 1.31 eV. A still larger cell might move (+1/0), (0/−1) and the formation energy by up to as much again, either way.", "At a charge of −1, it has 6 As at 2.67 to 3.20 Å and 4 B at 2.92 Å, where B had 4 As at 2.07 Å, and lies 0.9 Å off the site, and 2 As atoms have moved 1.0 Å away from the defect's site, and two As have formed a bond of 2.58 Å. At a charge of 0, with one unpaired electron and 63% of the atoms' spin on two B and two As, it has 6 As at 2.61 to 3.16 Å and 4 B at 2.92 Å, where B had 4 As at 2.07 Å, and lies 0.9 Å off the site, and 2 As atoms have moved 0.9 Å away from the defect's site, and two As have formed a bond of 2.58 Å. At a charge of +1, it has 4 As at 2.57 to 2.80 Å and 4 B at 2.91 to 2.94 Å, where B had 4 As at 2.07 Å, and lies 0.9 Å off the site, and 2 As atoms have moved 0.9 Å away from the defect's site, and two As have formed a bond of 2.59 Å.", "These energies put the crystal 23 meV per atom above its competing phases of other formulas, which is within the functional's error, so it is taken as level with them, which narrows the chemical potentials' range or fixes them.", "At a charge of −1 the defect can capture a hole from the valence-band top, which frees 1.04 eV. The atoms then move, by 1.4 amu^½ Å in mass-weighted distance, and give 0.15 eV to phonons, so the emission peaks at 0.88 eV. By the forces that set off that motion, the phonons' mean energy is 37 meV, and so the Huang–Rhys factor is 4.1. That makes the band 0.18 eV wide at half its height in the cold, and 0.23 eV at 300 K. The two states' parabolas cross 1.3 eV up, which is the classical barrier to capture without light. Any error in HSE06's gap passes into these energies. Stiff modes rule the phonons' mean energy, so the Huang–Rhys factor is a lower bound. In our tests of an earlier version of this method in GaN, emission peaks were 0.15 to 0.9 eV too low, or 4 to 26% of its gap.", "These numbers aren't settled, and are only for information. With the Fermi level at the valence-band top, the formation energy came out at 11.56 eV at a charge of +3 and 10.45 eV at +2.", "The supercell's shape and volume were held, and the strain around this Ba reaches its images, so the formation energies may be too high or too low.", "The chemical potentials rest on energies at 0 K in r²SCAN, by our DFT code, of the elements, the host and any competing phases, each relaxed within its symmetry and searched for lower magnetic states in small cells. Those phases were picked from lists of known and predicted crystals by earlier calculations and learned potentials' estimates, so one may have been missed. Unmeasured cells that seem to be only the host with a little of the guest weren't counted."], "on HSE06": ["Our DFT code then relaxed the perfect cell and five of the defect's structures in HSE06, on the same lattice. The perfect cell's atoms hardly moved. The valence-band top is the perfect cell's highest level, moved by HSE06's step from its k-point to the true top, and the gap of 1.8 eV is HSE06's by our DFT code.", "At each structure's end our DFT code searched for a lower electronic state, with the net spin free. The atoms were held in that search, so it can miss a state that is lower only once they have moved. For the states that count it found none more than 0.03 eV lower.", "With r²SCAN, VASP also relaxed the states that are stable or nearly so in a larger supercell, of 128 atoms whose images lie 13.5 Å apart, and corrected them likewise. That changed their energies by +0.66 eV at +1, +0.35 eV at 0 and +0.08 eV at −1. In that cell they and the perfect crystal were last relaxed with four k-points in place of one, which by itself changed their energies by up to 0.19 eV. HSE06 wasn't run in that cell, and its energies at those charges are given the same changes. A still larger cell might move a level by up to as much again, either way. Any other charge takes the change of the nearest one that was repeated.", "As the Fermi level rises through the gap, the defect's charge goes from +1 to 0, then −1. (+1/0) lies 0.42 eV above the valence-band top and 1.41 eV below the conduction-band bottom. (0/−1) lies 0.98 eV above the valence-band top and 0.85 eV below the conduction-band bottom.", "Counting from the valence-band top, the study from r²SCAN's energies, in the same gap, has (+1/0) at 0.43 eV; (0/−1) at 1.04 eV.", "At a charge of −1, it has 6 As at 2.68 to 3.18 Å and 4 B at 2.91 Å, where B had 4 As at 2.07 Å, and lies 0.9 Å off the site, and 2 As atoms have moved 1.0 Å away from the defect's site, and two As have formed a bond of 2.58 Å. At a charge of 0, with one unpaired electron and 55% of the atoms' spin on three As and two B, it has 6 As at 2.62 to 3.14 Å and 4 B at 2.91 Å, where B had 4 As at 2.07 Å, and lies 0.9 Å off the site, and 2 As atoms have moved 0.9 Å away from the defect's site, and two As have formed a bond of 2.58 Å. At a charge of +1, it has 6 As at 2.57 to 3.11 Å and 4 B at 2.90 Å, where B had 4 As at 2.07 Å, and lies 0.9 Å off the site, and 2 As atoms have moved 0.9 Å away from the defect's site, and two As have formed a bond of 2.58 Å.", "The defect's own relaxation in HSE06 gained 0.01 eV at +3, 0.01 eV at +2, 0.02 eV at +1, 0.00 eV at 0 and 0.01 eV at −1.", "At a charge of −1 the defect can capture a hole from the valence-band top, which frees 0.98 eV. The atoms then move, by 1.5 amu^½ Å in mass-weighted distance, and give 0.18 eV to phonons, so the emission peaks at 0.80 eV. By the forces that set off that motion, the phonons' mean energy is 38 meV, and so the Huang–Rhys factor is 4.8. That makes the band 0.19 eV wide at half its height in the cold, and 0.25 eV at 300 K. The two states' parabolas cross 0.88 eV up, which is the classical barrier to capture without light. Any error in HSE06's gap passes into these energies. Stiff modes rule the phonons' mean energy, so the Huang–Rhys factor is a lower bound. This hybrid's light, as it's calculated here, wasn't checked against measurement."], "on DD-RSH-CAM": ["Our DFT code then relaxed the perfect cell and five of the defect's structures in DD-RSH-CAM, on the same lattice. The perfect cell's atoms hardly moved. The valence-band top is the perfect cell's highest level, moved by DD-RSH-CAM's step from its k-point to the true top, and the gap of 1.8 eV is DD-RSH-CAM's by our DFT code. DD-RSH-CAM's share of exact exchange falls from 100% at short range to 11% at long range, which is the inverse of the crystal's electronic permittivity, and is half way between at 0.3 Å.", "At each structure's end our DFT code searched for a lower electronic state, with the net spin free. The atoms were held in that search, so it can miss a state that is lower only once they have moved. At a charge of +3 the state that counts is that search's, with opposed moments and no net spin, and lies 0.04 eV below the state with two unpaired electrons from which the search began, which is part of its gain on relaxing.", "With r²SCAN, VASP also relaxed the states that are stable or nearly so in a larger supercell, of 128 atoms whose images lie 13.5 Å apart, and corrected them likewise. That changed their energies by +0.66 eV at +1, +0.35 eV at 0 and +0.08 eV at −1. In that cell they and the perfect crystal were last relaxed with four k-points in place of one, which by itself changed their energies by up to 0.19 eV. DD-RSH-CAM wasn't run in that cell, and its energies at those charges are given the same changes. A still larger cell might move a level by up to as much again, either way. Any other charge takes the change of the nearest one that was repeated.", "As the Fermi level rises through the gap, the defect's charge goes from +1 to 0, then −1. (+1/0) lies 0.40 eV above the valence-band top and 1.39 eV below the conduction-band bottom. (0/−1) lies 0.95 eV above the valence-band top and 0.84 eV below the conduction-band bottom.", "Counting from the valence-band top, the study from r²SCAN's energies, in HSE06's gap of 1.8 eV, has (+1/0) at 0.43 eV; (0/−1) at 1.04 eV. That puts (+1/0) 1.39 eV and (0/−1) 0.79 eV below HSE06's conduction-band bottom.", "At a charge of −1, it has 6 As at 2.68 to 3.17 Å and 4 B at 2.90 Å, where B had 4 As at 2.07 Å, and lies 0.9 Å off the site, and 2 As atoms have moved 1.0 Å away from the defect's site, and two As have formed a bond of 2.57 Å. At a charge of 0, with one unpaired electron and 54% of the atoms' spin on three As and two B, it has 6 As at 2.62 to 3.14 Å and 4 B at 2.90 Å, where B had 4 As at 2.07 Å, and lies 0.9 Å off the site, and 2 As atoms have moved 0.9 Å away from the defect's site, and two As have formed a bond of 2.58 Å. At a charge of +1, it has 6 As at 2.57 to 3.11 Å and 4 B at 2.90 Å, where B had 4 As at 2.07 Å, and lies 0.9 Å off the site, and 2 As atoms have moved 0.9 Å away from the defect's site, and two As have formed a bond of 2.58 Å.", "The defect's own relaxation in DD-RSH-CAM gained 0.06 eV at +3, 0.01 eV at +2, 0.02 eV at +1, 0.01 eV at 0 and 0.01 eV at −1.", "At a charge of −1 the defect can capture a hole from the valence-band top, which frees 0.95 eV. The atoms then move, by 1.5 amu^½ Å in mass-weighted distance, and give 0.17 eV to phonons, so the emission peaks at 0.78 eV. By the forces that set off that motion, the phonons' mean energy is 38 meV, and so the Huang–Rhys factor is 4.5. That makes the band 0.19 eV wide at half its height in the cold, and 0.24 eV at 300 K. The two states' parabolas cross 0.89 eV up, which is the classical barrier to capture without light. Any error in DD-RSH-CAM's gap passes into these energies. Stiff modes rule the phonons' mean energy, so the Huang–Rhys factor is a lower bound. This hybrid's light, as it's calculated here, wasn't checked against measurement."]}, "run_times": ["HSE06 single point, with a search for lower states, in our DFT code, 2 runs (54 atoms): 76 to 90 s each on 8 vCPUs (AMD EPYC).", "HSE06 relaxation, with a search for lower states, in our DFT code, 6 runs (54 atoms): 43 to 912 s each on 8 vCPUs (AMD EPYC, Intel Xeon).", "HSE06 band edges of the host in our DFT code (2 atoms): 4 s on 16 vCPUs (AMD EPYC).", "DD-RSH-CAM single point, with a search for lower states, in our DFT code, 2 runs (54 atoms): 85 to 110 s each on 8 vCPUs (AMD EPYC).", "DD-RSH-CAM relaxation, with a search for lower states, in our DFT code, 6 runs (54 atoms): 68 to 392 s each on 8 vCPUs (AMD EPYC, Intel Xeon).", "DD-RSH-CAM band edges of the host in our DFT code (2 atoms): 4 s on 16 vCPUs (AMD EPYC).", "HSE06 single point of a reference in our DFT code, 2 runs (1 to 12 atoms): 9 to 18 s each on 8 vCPUs (AMD EPYC).", "r²SCAN single point, with a search for lower states, in our DFT code, 4 runs (54 atoms): 27 to 67 s each on 8 vCPUs (AMD EPYC, Intel Xeon).", "r²SCAN single point of a reference in our DFT code, 2 runs (1 to 12 atoms): 3 to 6 s each on 8 vCPUs (AMD EPYC, Intel Xeon).", "G₀W₀ of the host in our DFT code (2 atoms): 21 s on 16 vCPUs (Intel Xeon).", "G₀W₀ of a doped supercell in our DFT code, 2 runs (54 atoms): 30 to 38 s each on 16 vCPUs (AMD EPYC)."]}